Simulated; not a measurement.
{"formula": "Ba13Sn8Si6As22", "space_group": "I-42m", "property": "electric field gradients and quadrupole couplings", "method": {"name": "r²SCAN+rVV10", "program": "dft", "known_error": "In our tests on 74 crystals, 83 quadrupole couplings of various elements lay typically 10% from the measured ones, and within 25% four times in five, though small ones can be far off."}, "notes": ["The gradients are for atoms at rest. Vzz is the tensor's principal value of largest size. A coupling is the size of eQVzz/h, for the isotope's tabulated quadrupole moment Q (Stone, IAEA, INDC(NDS)-0833, 2021). A site's number counts its element's sites in the structure's order.", "Spin–orbit coupling is left out, which can move the gradients at and beside Sn. In our tests it moved some heavy elements' by next to nothing, and Bi's in Bi₂Se₃ by over half."], "caution": "Some of these results are doubtful; see the notes after them.", "structure": {"cell": {"a": 14.488, "c": 13.624}, "sites": [["Ba", "2a", 0, 0, 0], ["Ba", "8i", 0.1675, 0.1675, 0.326], ["Ba", "16j", 0.1255, 0.367, 0.5844], ["Sn", "16j", 0.0497, 0.2279, 0.8334], ["Si", "4d", 0, 0.5, 0.25], ["Si", "8i", 0.0846, 0.0846, 0.5994], ["As", "4e", 0, 0, 0.2844], ["As", "8g", 0.1868, 0, 0.5], ["As", "8i", 0.1695, 0.1695, 0.9738], ["As", "8i", 0.1791, 0.1791, 0.6981], ["As", "16j", 0.0922, 0.3982, 0.3444]], "relaxed_in": "r²SCAN+rVV10", "starting_structure": "a measured one from the Crystallography Open Database"}, "values": {"sites": {"Ba1": {"Vzz_1e21_V_per_m2": 10.9, "asymmetry": 0.0, "isotope": "137Ba", "quadrupole_coupling_size_MHz": 62.2, "highest_NQR_line_MHz": 31.1}, "Ba2": {"Vzz_1e21_V_per_m2": 5.38, "asymmetry": 0.11, "isotope": "137Ba", "quadrupole_coupling_size_MHz": 30.7, "highest_NQR_line_MHz": 15.4}, "Ba3": {"Vzz_1e21_V_per_m2": 3.89, "asymmetry": 0.48, "isotope": "137Ba", "quadrupole_coupling_size_MHz": 22.2, "highest_NQR_line_MHz": 11.5}, "Sn": {"Vzz_1e21_V_per_m2": -15.2, "asymmetry": 0.27}, "Si1": {"Vzz_1e21_V_per_m2": 0.42, "asymmetry": 0.0}, "Si2": {"Vzz_1e21_V_per_m2": -0.94, "asymmetry": 0.63}, "As1": {"Vzz_1e21_V_per_m2": -17.1, "asymmetry": 0.2, "Vzz_axis": "at right angles to c", "isotope": "75As", "quadrupole_coupling_size_MHz": 128, "highest_NQR_line_MHz": 64.6}, "As2": {"Vzz_1e21_V_per_m2": -16.5, "asymmetry": 0.53, "Vzz_axis": "at 88° to its shortest bond (to Si)", "isotope": "75As", "quadrupole_coupling_size_MHz": 124, "highest_NQR_line_MHz": 64.7}, "As3": {"Vzz_1e21_V_per_m2": -15.6, "asymmetry": 0.22, "Vzz_axis": "at 87° to its shortest bond (to Sn)", "isotope": "75As", "quadrupole_coupling_size_MHz": 117, "highest_NQR_line_MHz": 59.2}, "As4": {"Vzz_1e21_V_per_m2": -6.21, "asymmetry": 0.85, "Vzz_axis": "at 59° to its shortest bond (to Si)", "isotope": "75As", "quadrupole_coupling_size_MHz": 46.7, "highest_NQR_line_MHz": 26.0}, "As5": {"Vzz_1e21_V_per_m2": 12.3, "asymmetry": 0.92, "Vzz_axis": "at 24° to its shortest bond (to Si)", "isotope": "75As", "quadrupole_coupling_size_MHz": 92.2, "highest_NQR_line_MHz": 52.2}}}, "ground_state": {"method": "r²SCAN+rVV10", "program": "dft", "energy_above_hull_meV_per_atom": 0, "magnetic_order": "none"}, "notes_on_the_results": {"notes": ["By Löwdin's projections, As1's p orbital along the axis of Vzz holds 1.47 electrons, and the two across it 1.14 each on average; As2's p orbital along the axis of Vzz holds 1.49 electrons, and the two across it 1.17 each on average; As3's p orbital along the axis of Vzz holds 1.49 electrons, and the two across it 1.17 each on average. These counts move charge from anions to cations, so they compare only between sites with like neighbours, and to about 0.03 electron. In our tests such counts followed large changes of a gradient, but not always those of about 10%.", "Where the asymmetry is near 1, Vzz's sign and axis say little.", "The remaining notes are on the crystal's structure and ground state.", "At its size, the gap in r²SCAN+rVV10 is typically 20 to 40% too narrow, by our tests, and can be under half the real one."]}, "run_times": {"this_property": ["r²SCAN+rVV10 single point with electric field gradients (49 atoms, 3×3×3 k-mesh): 71 s on 16 vCPUs (AMD EPYC).", "r²SCAN+rVV10 single point (49 atoms, 3×3×3 k-mesh): 93 s on 16 vCPUs (AMD EPYC).", "Together these used 44 vCPU-minutes."]}}